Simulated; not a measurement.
{"formula": "La3IrSb", "space_group": "Pnma", "property": "Mössbauer parameters", "of": {"nucleus": "193Ir"}, "method": {"name": "r²SCAN+rVV10", "program": "dft", "known_error": "These runs use's own PAW data, which differ from the ground state's."}, "notes": ["Spin–orbit coupling is left out, which can move the gradients at and beside Ir and Sb. In our tests it moved some heavy elements' by next to nothing, and Bi's in Bi₂Se₃ by over half."], "caution": "The crystal's structure or ground state is in some doubt; see the notes after the results.", "structure": {"cell": {"a": 8.486, "b": 4.68, "c": 15.293}, "sites": [["La", "4c", 0.0319, 0.25, 0.1], ["La", "4c", 0.1403, 0.25, 0.5069], ["La", "4c", 0.3097, 0.25, 0.7838], ["Ir", "4c", 0.1791, 0.25, 0.938], ["Sb", "4c", 0.4133, 0.25, 0.1786]], "relaxed_in": "r²SCAN+rVV10", "starting_structure": "a guess, made by putting other elements into another crystal's structure, and relaxing or resizing it with learned potentials"}, "values": {"sites": {"Ir": {"isomer_shift_mm_per_s": 3.43, "quadrupole_splitting_mm_per_s": 7.28, "Vzz_1e21_V_per_m2": 47.2, "asymmetry": 0.08, "Vzz_axis": "towards a neighbouring La"}}}, "ground_state": {"method": "r²SCAN+rVV10", "program": "dft", "energy_above_hull_meV_per_atom": 0, "magnetic_order": "none"}, "notes_on_the_results": {"notes": ["The parameters are for atoms at rest. Velocities are for the γ ray of 73 keV. The splitting has the sign of eQVzz, for the ground level's tabulated quadrupole moment Q of +751 mb (Stone, IAEA, INDC(NDS)-0833, 2021).", "By Löwdin's projections in the DFT code, Ir's d orbitals hold 8.01 electrons, and dxy + dx²−y² − (dxz + dyz)/2 − dz² is +0.09, with z along the axis of Vzz. These counts move charge from anions to cations, so they compare only between sites with like neighbours, and to about 0.03 electron. A positive imbalance makes Vzz more positive, but uneven p orbitals, which aren't counted, often outweigh it.", "The isomer shift is against Ir metal, from the density at the nucleus by a straight line that is fitted to the measured shifts of 7 sites. So few sites make the known error itself unsure, and five of them are complex ions, which we calculated in salts of our own choice.", "The remaining notes are on the crystal's structure and ground state.", "Learned potentials relaxed some other structures of this formula and put them higher, and DFT didn't calculate them, so one may still be lower."]}, "run_times": {"this_property": ["r²SCAN+rVV10 single point with electric field gradients (20 atoms, 300 k-points): 6.2 min on 4 vCPUs (Intel Xeon).", "r²SCAN+rVV10 single point with electric field gradients on a coarser k-mesh as a check (20 atoms, 162 k-points): 2.3 min on 4 vCPUs (Intel Xeon).", "r²SCAN+rVV10 single point (20 atoms, 162 k-points): 35 s on 16 vCPUs (AMD EPYC).", "Together these used 43 vCPU-minutes."]}}